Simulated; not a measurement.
{"formula": "SiP2Se6", "space_group": "R3", "property": "surface energy and band edges", "of": {"face": "(0 0 0 1)", "terminations": ["3 Se, with P at 0.52 Å beneath it as cut", "3 Se, with P at 0.55 Å beneath it as cut"]}, "method": {"name": "r²SCAN+rVV10 on a slab, with HSE06 for the band edges that are marked so", "program": "dft", "known_error": "In our tests on ten faces, ionisation energies were on average 0.4 eV off in HSE06 and 0.8 in r²SCAN, and up to 1.1 and 1.7 too low (MgO), and seven faces' affinities 0.3 and 0.4 eV off on average, and up to 0.9 and 1.2; the surface energy is untested."}, "notes": ["Layers, chains or molecules can stay where the learned potential left them, with forces under the limit, so the outer atoms' moves are unsure.", "The cut breaks no bond between nearest neighbours.", "The slab's two sides differ, so its energy and stress are their means, and any pair of numbers is in the order of the terminations.", "The slab is bare and stoichiometric. A learned potential (PET-OMat) chose its cut and starting positions, from which r²SCAN+rVV10 relaxed it, with its middle held. A reconstruction may have been missed.", "The remaining notes are on the crystal's structure and ground state.", "The gap in r²SCAN+rVV10 is typically 20 to 30% too narrow, by our tests."], "structure": {"cell": {"a": 6.192, "c": 19.781}, "sites": [["Si", "3a", 0, 0, 0], ["P", "3a", 0, 0, 0.2768], ["P", "3a", 0, 0, 0.3874], ["Se", "9b", 0.0062, 0.3055, 0.0821], ["Se", "9b", 0.0055, 0.703, 0.9169]], "relaxed_in": "r²SCAN+rVV10", "starting_structure": "a calculated one from the Alexandria database", "slab": {"atoms": 27, "thickness_A": 19.8, "surface_cell": {"a": 6.19, "b": 6.19, "gamma": 120.0}}}, "values": {"mean_surface_energy_J_per_m2": 0.15, "cleavage_energy_meV_per_A2": 18.3, "ionisation_energy_eV": [5.92, 5.99], "electron_affinity_eV": [4.63, 4.7], "ionisation_energy_hse06_eV": [6.24, 6.3], "electron_affinity_hse06_eV": [4.46, 4.52], "mean_tensile_surface_stress_averaged_over_directions_N_per_m": -0.1, "outer_atoms_move_out_from_slab_middle_A": [{"Se": 0.01}, {"Se": 0.01}]}, "ground_state": {"method": "r²SCAN+rVV10", "program": "dft", "energy_above_hull_meV_per_atom": 12, "magnetic_order": "none"}, "run_times": {"this_property": ["The learned potential PET-OMat, first guess at the structure, which DFT may not use (9 atoms): 7 s on 4 vCPUs (Intel Xeon).", "The learned potential PET-OMat, screening and relaxations of candidate slabs (at most 128 atoms, 13 faces): 3.8 min on 16 vCPUs (AMD EPYC).", "r²SCAN+rVV10 single point, 2 runs (27 atoms, 16 k-points, cell with vacuum): 8 to 12 s each on 16 vCPUs (AMD EPYC).", "r²SCAN+rVV10 single point, 3 runs: from 11 s (9 atoms, 4×4×4 k-mesh) to 19 s (18 atoms, 16 k-points, cell with vacuum) on 4 vCPUs (Intel Xeon), summing to 42 s.", "r²SCAN+rVV10 relaxation in a fixed cell, 2 runs (9 k-points, cell with vacuum, 5 steps): 7 s (18 atoms) and 18 s (27 atoms) on 16 vCPUs (AMD EPYC).", "r²SCAN+rVV10 single point with band energies (27 atoms, 16 k-points, bands at 8 k-points, cell with vacuum): 28 s on 16 vCPUs (Intel Xeon).", "r²SCAN+rVV10 single point with band energies, 2 runs (9 atoms, bands at 1 k-point): 10 s (50 k-points) and 13 s (81 k-points) on 4 vCPUs (Intel Xeon).", "HSE06 single point with band energies (9 atoms, 81 k-points, bands at 4 k-points): 39 s on 16 vCPUs (AMD EPYC).", "HSE06 single point (18 atoms, 4 k-points, cell with vacuum): 8 s on 16 vCPUs (AMD EPYC).", "Together these used 98 vCPU-minutes."]}}